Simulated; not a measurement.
{"formula": "MnNi4Pt", "space_group": "F-43m", "property": "optical response and colour of a metal", "method": {"name": "r²SCAN", "program": "dft", "known_error": "In our tests on 21 metals, its reflectance near 633 nm missed the measured one by 4 percentage points in the median, but by 19 to 28 in copper, TiN and AuAl₂, and in an earlier test by 38 in VN."}, "notes": ["The spectrum is that of independent particles, without local fields or spin–orbit coupling. The free electrons' damping isn't calculated, but taken as 0.1 eV. The transitions between bands are smeared by 0.1 eV, and their lifetimes, which would smooth peaks and dips, are left out.", "A reflectance is a flat surface's at normal incidence, and the colour is that of its mirror reflection in daylight. They and ε are means over polarisations. The film is free-standing and has that mean ε, and the sunlight is AM1.5G. The sphere is far smaller than the wavelength, and a value for a range is a mean over photon energy. The dip is the lowest clear local minimum from 390 to 750 nm, and its place is only rough.", "These are the figures of the magnetic order that is given, and can change much with that order. The plasma energy and colour can be far off if the moments are false.", "The lowest plasmon is taken as the first energy at which ε₁ rises through zero with an ε₂ under 2, or under 5 if that zero is sharp.", "The remaining notes are on the crystal's structure and ground state.", "r²SCAN can give a metal moments that are too large, or that the real one lacks, and can choose the wrong order."], "caution": "The crystal's structure or ground state is in some doubt; see the notes after the results.", "values": {"unscreened_plasma_energy_of_free_electrons_eV": 4.79, "lowest_plasmon_eV": null, "interband_onset_eV": null, "reflectance_percent": {"450 nm": 58, "550 nm": 58, "633 nm": 62, "650 nm": 61}, "permittivity_at_633_nm": {"ε1": -4.8, "ε2": 27}, "dip_in_reflectance": {"wavelength_nm": 520, "reflectance_percent": 55}, "interband_ε2": {"0.5 eV": 85, "0.75 eV": 42, "1 eV": 35, "1.25 eV": 33, "1.5 eV": 33, "2 eV": 27, "3 eV": 16, "5 eV": 4.6}, "plasmonic_quality_−ε1/ε2_at_633_nm": 0.18, "colour_CIELAB": {"L*": 82, "a*": 4, "b*": 2, "C*": 4}, "sunlight_absorbed_by_an_opaque_piece_percent": 35, "daylight_through_a_10_nm_film_percent": 21, "absorption_of_a_small_sphere_in_water_um2_per_um3": {"400 to 700 nm": 13, "700 to 1350 nm": 4.4}, "mean_interband_ε2_from_800_to_2500_nm": 42}, "structure": {"cell": {"a": 6.599}, "sites": [["Mn", "4a", 0, 0, 0], ["Ni", "16e", 0.6242, 0.6242, 0.6242], ["Pt", "4c", 0.25, 0.25, 0.25]], "relaxed_in": "r²SCAN", "starting_structure": "a calculated one from the Alexandria database"}, "ground_state": {"method": "r²SCAN", "program": "dft", "energy_above_hull_meV_per_atom": 115, "magnetic_order": "ferromagnetic"}, "notes_on_the_results": {"notes": ["The mean ε₁ first rises through zero at 8.46 eV, but with an ε₂ of 2.2 that is too damped to count as a plasmon. With such a loss a zero counts only if its width is under a fifth of its energy, and this one's width is 3.13 eV. The mean ε has no plasmon up to 24 eV.", "The mean ε₂ of the transitions between bands is already over 1 at 0.3 eV, the lowest energy that is looked at, so no onset is given.", "The absorption of a small sphere of it in water has no strong, clear peak between 0.5 and 5 eV, but rises to 113 μm² per μm³ by 5 eV. The sphere's plasmon needs ε₁ near −3.5 and a small ε₂.", "The remaining notes are on the crystal's structure and ground state.", "A non-collinear magnetic order, of which none was calculated, is likely to be lower."]}, "run_times": {"this_property": ["r²SCAN single point with independent-particle optics (6 atoms, 11×11×11 k-mesh, 111 bands, k·p interpolation between the k-points, spin-polarised): 2.6 min on 4 vCPUs (Intel Xeon)."]}}